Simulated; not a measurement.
{"subject": "Segregation of Co in place of Al to the coincidence interface of Al3Sc(111) with two sheets of graphene", "series": ["Guests in place of Al at the coincidence interface of Al3Sc(111) with two sheets of graphene, in which the guest changes", "Co in place of Al at the interfaces of Al3Sc (L12), in which the other material or the faces that meet changes"], "method": "Plane-wave PAW r²SCAN+rVV10, at a cutoff of 510 eV, with no spin–orbit coupling, zero-point energy or entropy. The periodic cell has 136 sites and one guest for every 0.87 nm² of the interface, 10.0 Å from its images. Its size is fixed, and its second interface, whose atoms are held, is 15.6 Å away across the Al3Sc. The learned potential PET-OMAT proposed forms at the interface from 57 starts. r²SCAN+rVV10 relaxed 6 of those forms, mostly the likeliest to be lowest. The perfect crystal, in a cell of 108 sites, was searched likewise. Throughout, the perfect crystal included, the guest replaces one Al atom. It may prefer another sort of site, which isn't compared here. A guest beside a vacancy wasn't tried, and a large one may lie lower there. Nor was it tried on the sites of the C or inside that, where it may lie lower. Relaxations ran to 0.015 eV/Å, looser than the program's default, on 4 k-points with a Gaussian smearing of 0.25 eV. Each energy is a single point on 28 k-points, at a smearing of 0.15 eV, with a search for lower electronic states, extrapolated to no smearing. In those the program solves a few k-points and interpolates to the rest, which isn't its default, and the search's trials take a coarser mesh. The other cells' meshes are about as dense. The other methods are such single points on r²SCAN+rVV10's lowest structures, scaled to their own volume of Al3Sc: rev-vdW-DF2 (390 eV, lengths × 1.0035) and RPBE+D4 (390 eV, lengths × 0.9961). Neighbours are an element's atoms up to 1.25 times as far as its nearest. A segregation energy is a form's energy less that of the guest's lowest form in the perfect crystal, so a negative one means that the interface binds it. Whether the guest would dissolve or precipitate isn't tested.", "known_errors": "In our tests on 6 cases at interfaces, twice the area moved the lowest segregation energy by 0.04 eV on average (8% of the mean size, and at most 0.11 eV), and the change in the work of separation by 0.07 eV on average (8% of the mean size, and at most 0.18 eV). Harder searches on other potentials found a form over 0.05 eV lower, in the bulk or at the interface, in none of 20 random cases, and on the faces in 4 of 20. None of those tests had a compound wire or SiO2. ", "lab_check": "Too few measurements could be compared to pass or fail our segregation energies at interfaces. Against the only one, a loosely measured enthalpy at Al's interface with Al₂O₃, r²SCAN bound the guest too weakly, by 57% of the measured size.", "clean_interface": {"method": "r²SCAN+rVV10", "surface_cells_of_wire_and_partner": [3, 16], "angle_between_their_shortest_lattice_vectors_deg": 30.0, "wire_strain_percent": 0, "partner_principal_strains_percent": [1.8, 1.8], "wire_thickness_A": 15.6, "partner_thickness_A": 7.0, "wire_atoms_in_a_full_layer": 12, "wire_atoms_added_at_the_interface": 0, "wires_outer_layers": [{"atoms": 12, "spacing_from_the_partners_first_layer_A": 3.65}], "pairs_across_the_interface": {"Al-C": {"shortest_A": 3.61}, "Sc-C": {"shortest_A": 3.73}}, "work_of_separation_J_m2": 0.34, "work_of_parting_one_layer_within_the_wire_J_m2": 2.62, "found_by": "learned potentials' searches over translations and the number of the wire's formula units, with the lowest forms relaxed in r²SCAN+rVV10. The orientation and termination were chosen, and the interface was kept sharp."}, "in_the_perfect_crystal": [{"form": "in place of Al", "r²SCAN+rVV10": {"site_without_the_guest": {"neighbours": "4 Sc at a mean 2.89 Å and 8 Al at a mean 2.89 Å", "Voronoi_volume_A3": 17.0}, "guest_to_neighbours_A": {"Al": [2.77, 2.77, 2.78, 2.78, 2.8, 2.8, 2.8, 2.8], "Sc": [2.9, 2.9, 2.9, 2.9]}, "guest_Voronoi_volume_A3": 15.9, "largest_move_of_the_host_A": 0.11, "guest_Bader_charge_e": -0.99, "guest_Hirshfeld_moment_muB": 1.55}, "rev-vdW-DF2": {"guest_Hirshfeld_moment_muB": 0.13}, "RPBE+D4": {"guest_Hirshfeld_moment_muB": 0.5}}], "at_the_interface": [{"form": "in place of Al, 4.2 Å from the plane (the tightest site)", "such_places_per_nm2": 3.47, "r²SCAN+rVV10": {"site_without_the_guest": {"neighbours": "8 Al at a mean 2.91 Å and 4 Sc at a mean 2.89 Å", "Voronoi_volume_A3": 17.2}, "guest_to_neighbours_A": {"Al": [2.77, 2.78, 2.8, 2.81, 2.81, 2.81, 2.84, 2.89], "Sc": [2.85, 2.88, 2.9, 2.9]}, "guest_Voronoi_volume_A3": 16.1, "largest_move_of_the_host_A": 0.18, "guest_Bader_charge_e": -0.97, "guest_Hirshfeld_moment_muB": 1.65, "segregation_energy_eV": 0.38}, "rev-vdW-DF2": {"guest_Hirshfeld_moment_muB": 0.78}, "RPBE+D4": {"guest_Hirshfeld_moment_muB": 0.92}}, {"form": "in place of Al, 4.2 Å from the plane", "such_places_per_nm2": 3.47, "r²SCAN+rVV10": {"site_without_the_guest": {"neighbours": "8 Al at a mean 2.91 Å and 4 Sc at a mean 2.89 Å", "Voronoi_volume_A3": 17.2}, "guest_to_neighbours_A": {"Al": [2.77, 2.79, 2.8, 2.81, 2.81, 2.81, 2.84, 2.9], "Sc": [2.85, 2.88, 2.9, 2.9]}, "guest_Voronoi_volume_A3": 16.2, "largest_move_of_the_host_A": 0.18, "guest_Bader_charge_e": -0.97, "guest_Hirshfeld_moment_muB": 1.65, "segregation_energy_eV": 0.39}}, {"form": "in place of Al, 4.2 Å from the plane", "such_places_per_nm2": 3.47, "r²SCAN+rVV10": {"site_without_the_guest": {"neighbours": "8 Al at a mean 2.91 Å and 4 Sc at a mean 2.89 Å", "Voronoi_volume_A3": 17.2}, "guest_to_neighbours_A": {"Al": [2.77, 2.79, 2.79, 2.81, 2.81, 2.82, 2.84, 2.89], "Sc": [2.85, 2.88, 2.89, 2.89]}, "guest_Voronoi_volume_A3": 16.2, "largest_move_of_the_host_A": 0.16, "guest_Bader_charge_e": -0.97, "guest_Hirshfeld_moment_muB": 1.65, "segregation_energy_eV": 0.39}}, {"form": "in place of Al, 1.8 Å from the plane", "such_places_per_nm2": 3.47, "r²SCAN+rVV10": {"site_without_the_guest": {"neighbours": "6 Al at a mean 2.90 Å, 3 Sc at a mean 2.94 Å and 10 C at a mean 4.16 Å", "Voronoi_volume_A3": 21.4}, "guest_off_that_site_A": 0.4, "guest_to_neighbours_A": {"Al": [2.59, 2.6, 2.79, 2.8, 2.91, 2.92], "Sc": [2.67, 2.87, 2.88]}, "guest_Voronoi_volume_A3": 19.5, "largest_move_of_the_host_A": 0.11, "guest_Bader_charge_e": -1.07, "guest_Hirshfeld_moment_muB": 1.61, "segregation_energy_eV": 0.6}}, {"form": "in place of Al, 1.8 Å from the plane (the roomiest site)", "such_places_per_nm2": 3.47, "r²SCAN+rVV10": {"site_without_the_guest": {"neighbours": "6 Al at a mean 2.90 Å, 3 Sc at a mean 2.94 Å and 10 C at a mean 4.16 Å", "Voronoi_volume_A3": 21.4}, "guest_off_that_site_A": 0.4, "guest_to_neighbours_A": {"Al": [2.6, 2.6, 2.8, 2.8, 2.91, 2.92], "Sc": [2.66, 2.87, 2.88]}, "guest_Voronoi_volume_A3": 19.5, "largest_move_of_the_host_A": 0.13, "guest_Bader_charge_e": -1.07, "guest_Hirshfeld_moment_muB": 1.6, "segregation_energy_eV": 0.61}}, {"form": "in place of Al, 1.8 Å from the plane", "such_places_per_nm2": 3.47, "r²SCAN+rVV10": {"site_without_the_guest": {"neighbours": "6 Al at a mean 2.90 Å, 3 Sc at a mean 2.93 Å and 12 C at a mean 4.26 Å", "Voronoi_volume_A3": 21.3}, "guest_off_that_site_A": 0.4, "guest_to_neighbours_A": {"Al": [2.59, 2.59, 2.8, 2.8, 2.92, 2.92], "Sc": [2.66, 2.88, 2.88]}, "guest_Voronoi_volume_A3": 19.5, "largest_move_of_the_host_A": 0.2, "guest_Bader_charge_e": -1.07, "guest_Hirshfeld_moment_muB": 1.61, "segregation_energy_eV": 0.61}}], "lowest_form": {"segregation_energy_eV": {"r²SCAN+rVV10": 0.38, "rev-vdW-DF2": 0.51, "RPBE+D4": 0.48}, "agreement": "The methods agree on the sign. In r²SCAN+rVV10, rev-vdW-DF2 and RPBE+D4 the guest prefers the bulk. They span 0.13 eV, or 25% of the largest."}, "structure": {"about": "The lowest form at the interface, relaxed in r²SCAN+rVV10, in Å, from the guest outwards. The interface is normal to z.", "cell": [[8.655, 4.997, 0.0], [-8.655, 4.997, 0.0], [0.0, 0.0, 22.606]], "atoms": "Co 0.00 0.00 0.00; Al 2.77 -0.02 0.03; Al -0.01 1.60 -2.28; Al 1.42 -2.41 0.02; Al -2.81 0.00 0.00; Al 0.06 -1.59 2.31; Al -1.40 -0.80 -2.30; Al -1.41 2.46 0.01; Sc -1.42 0.84 2.33; Sc -1.43 -2.50 -0.03; Al 1.44 0.79 2.38; Sc 1.45 2.51 -0.01; Sc 1.45 -0.84 -2.37; Al 2.89 1.66 -2.36; Al -2.88 1.67 -2.37; Al 0.01 -3.34 -2.36; Al 2.90 -1.65 2.45; Al -2.91 -1.64 2.46; Al -0.02 3.37 2.45; Sc 1.46 -4.15 2.30; Al -4.32 -2.46 0.02; Sc 4.33 0.84 2.30; Al -0.01 4.98 0.01; Al 1.45 4.15 -2.37; Sc -4.32 -0.83 -2.36; Sc -1.44 4.15 -2.36; Al -2.87 -3.33 -2.37; Al 1.45 0.83 -4.71; Sc 4.33 -2.49 -0.04; Al 0.01 -1.67 -4.71; Sc -1.43 0.82 -4.72; Al 4.33 -0.83 -2.36; Al -4.32 0.80 2.42; Al -5.72 0.00 0.02; Al 0.01 3.32 -4.72; Al -2.87 -1.67 -4.72; Al 2.89 -1.67 -4.73; Al 5.80 -0.02 0.01; C -0.62 -0.35 6.07; C 0.83 -0.35 6.07; C -1.34 0.90 6.06; C 1.55 0.90 6.08; C -1.34 -1.60 6.08; Al -5.77 1.66 -2.36; Al -5.74 -1.64 2.45; Al -2.87 3.33 -4.73; Al -4.32 0.82 -4.73; C 1.55 -1.60 6.07; Sc 4.34 0.83 -4.73; C -0.62 2.15 6.07; C 0.83 2.15 6.08; Al 5.81 -1.64 2.43; C -2.78 0.90 6.07; C -0.62 -2.85 6.07; C 0.83 -2.85 6.06; C 2.99 0.90 6.09; C -2.78 -1.60 6.08; C 2.99 -1.60 6.08; C -3.50 -0.35 6.08; C -1.34 3.40 6.08; Al -0.01 0.00 -7.12; C 1.55 3.40 6.08; C 3.71 -0.35 6.09; C -3.50 2.15 6.08; C 3.71 2.15 6.09; C -1.34 -4.10 6.08; C 1.55 -4.10 6.06; C -3.50 -2.85 6.09; Sc 1.45 2.48 -7.05; Sc -1.43 -2.51 -7.05; Al -5.76 -1.67 -4.72; Al 7.22 0.81 2.44; Al -1.43 2.46 -7.12; C 3.71 -2.85 6.07; Al -2.85 0.00 -7.12; Al 2.92 0.00 -7.12; Al 1.45 -2.54 -7.12; C -4.94 -0.35 6.08; C 5.15 -0.35 6.09; C -5.66 0.90 6.07; C -5.67 -1.60 6.08; C 5.87 0.90 6.09; C 5.88 -1.60 6.08; Sc -4.32 2.49 -7.06; Sc -7.21 0.82 -4.73; Al 7.22 0.82 -4.73; Al 4.34 2.46 -7.12; Al 5.76 0.00 -7.12; Al -5.78 0.00 -7.12; C 0.01 0.81 9.44; C 0.73 -0.44 9.44; Sc 1.46 -0.85 -9.42; C -1.43 0.81 9.44; C 0.01 -1.69 9.43; C 0.74 2.06 9.44; C -1.43 -1.69 9.44; C -2.15 -0.44 9.44; Al -0.01 1.63 -9.56; C 2.18 -0.44 9.44; Al -1.43 -0.82 -9.56; C 0.74 -2.93 9.42; C -2.15 2.06 9.44; C 2.18 2.06 9.44; C 2.90 0.81 9.44; C -7.83 -0.35 6.07; C 0.01 3.31 9.43; C 2.90 -1.69 9.43; C 8.04 -0.35 6.08; C 2.18 -2.93 9.42; C -1.43 3.31 9.44; Al -2.85 1.63 -9.56; C -3.59 -0.44 9.44; C -2.15 -2.93 9.44; Al 0.04 -3.37 -9.55; Al 2.92 1.63 -9.56; C -3.59 2.06 9.44; C 0.01 -4.18 9.42; Sc -1.43 4.14 -9.42; Sc -4.31 -0.85 -9.42; C -4.31 0.81 9.43; C 2.90 3.31 9.43; C 4.34 0.81 9.44; C 0.74 4.56 9.42; C -4.31 -1.69 9.44; C 4.34 -1.69 9.44; Al 4.34 -0.82 -9.56; C 5.06 -0.44 9.44; C 5.06 2.06 9.44; C -5.76 0.81 9.42; Al -8.62 0.00 -7.12; Al 5.76 1.63 -9.56; Al -5.78 1.63 -9.55; C -6.48 -0.44 9.42; C 6.50 -0.44 9.44; C 7.23 0.81 9.43; Al -7.20 -0.82 -9.55"}, "run_times": ["r²SCAN+rVV10 stresses of the perfect crystal, for its lattice, in the DFT code (4 atoms): 7 s on 16 vCPUs (AMD EPYC).", "relaxations with the learned potential PET-OMAT, which propose the guest's sites, 2 runs (108 to 136 atoms): 36 to 170 s each on 16 vCPUs (Intel Xeon).", "r²SCAN+rVV10 relaxation, 10 runs (108 to 136 atoms): 94 to 1,032 s each on 8 vCPUs (AMD EPYC, Intel Xeon).", "r²SCAN+rVV10 single point, with a search for lower electronic states, in the DFT code (108 atoms): 267 s on 8 vCPUs (AMD EPYC).", "r²SCAN+rVV10 single point, with a search for lower electronic states, in the DFT code, 8 runs (108 to 136 atoms): 243 to 975 s each on 16 vCPUs (AMD EPYC, Intel Xeon).", "rev-vdW-DF2 stresses of the perfect crystal, for its lattice, in the DFT code (4 atoms): 7 s on 16 vCPUs (AMD EPYC).", "rev-vdW-DF2 single point, with a search for lower electronic states, in the DFT code, 3 runs (108 to 136 atoms): 181 to 262 s each on 16 vCPUs (AMD EPYC, Intel Xeon).", "rev-vdW-DF2 single point, with a search for lower electronic states, in the DFT code (108 atoms): 120 s on 8 vCPUs (AMD EPYC).", "RPBE+D4 stresses of the perfect crystal, for its lattice, in the DFT code (4 atoms): 8 s on 16 vCPUs (AMD EPYC).", "RPBE+D4 single point, with a search for lower electronic states, in the DFT code, 3 runs (108 to 136 atoms): 293 to 382 s each on 16 vCPUs (Intel Xeon).", "RPBE+D4 single point, with a search for lower electronic states, in the DFT code (108 atoms): 101 s on 8 vCPUs (Intel Xeon)."]}